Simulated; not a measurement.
{"formula": "MnPt3Te8", "space_group": "R-3m", "property": "orbital make-up of the electronic states", "method": {"name": "r²SCAN+rVV10, with Löwdin's projections of the states", "program": "our DFT code", "known_error": "In our tests on 61 crystals, our DFT code and VASP agreed within 0.05 eV on a centre and 1 point on a share nine times in ten, but another choice of orbitals often changes a share by 10 to 60% of itself, and typically moves a centre by 0.1 eV, or by 0.3 for an early metal's d and 0.7 for a metal's p."}, "notes": ["Our DFT code projects the states on free atoms' orbitals, made orthogonal by Löwdin's method, and our own script averages over energy, so counts and shares are approximate.", "A shell's centre is the mean energy of the middle 80% of its filled states, over all its element's atoms, and its marks are the means around their 10% and 90% points. Its count includes its share of the bonds, so a formally empty shell has one too.", "Energies are from the Fermi level, and states are counted down to −12 eV, or −17 for Te 5s and Te 5p. A shell may have gaps between its marks, so its centre is a mean and needn't be a level. Weight in a distant band can pull a mark far out, and the centre too.", "Densities of states are of both spins, and are converged to about 5%, except beside narrow peaks and in dips. Those at the Fermi level are averaged over about 0.1 eV, so beside a steep edge they take in its tail.", "The rest of the states lies in shells that aren't named, such as most elements' outer s, or in no orbital, as between the atoms. Most metals' empty p shells aren't projected on, so their neighbours' counts and shares take in part of that weight.", "These states are calculated without spin–orbit coupling, which would split Pt 5d and Te 5p.", "The remaining notes are on the crystal's structure and ground state.", "r²SCAN+rVV10 can give a metal moments that are too large, or that the real one lacks, and can choose the wrong order."], "values": {"filled_shells": {"Mn 3d": {"electrons_per_atom": 5.5, "centre_eV": -3.43, "lower_mark_eV": -4.7, "upper_mark_eV": -1.8}, "Pt 5d": {"electrons_per_atom": 8.8, "centre_eV": -4.27, "lower_mark_eV": -5.9, "upper_mark_eV": -2.3}, "Te 5s": {"electrons_per_atom": 1.9, "centre_eV": -11.66, "lower_mark_eV": -12.8, "upper_mark_eV": -7.3}, "Te 5p": {"electrons_per_atom": 4.2, "centre_eV": -3.29, "lower_mark_eV": -5.9, "upper_mark_eV": -0.9}}, "states_at_the_fermi_level_per_eV_per_atom": 0.27, "mean_states_per_eV_per_atom_in_ranges_from_the_fermi_level": {"−1.5 to 0 eV": 0.47, "−0.3 to 0 eV": 0.28, "0 to 0.3 eV": 0.3, "0 to 1.5 eV": 0.55}, "shares_at_the_fermi_level_percent": {"Te 5p": 74, "Pt 5d": 12, "Mn 3d": 8, "Te 5s": 2, "the rest": 4}, "states_at_the_fermi_level_per_eV_per_atom_of_its_element": {"Mn 3d": 0.25, "Pt 5d": 0.13, "Te 5s": 0.007, "Te 5p": 0.29}}, "structure": {"cell": {"a": 7.913, "c": 18.112}, "sites": [["Mn", "3a", 0, 0, 0], ["Pt", "9e", 0.5, 0, 0], ["Te", "6c", 0, 0, 0.2562], ["Te", "18h", 0.1646, 0.8354, 0.5869]], "relaxed_in": "r²SCAN+rVV10", "starting_structure": "a calculated one from the Alexandria database"}, "ground_state": {"method": "r²SCAN+rVV10", "program": "our DFT code", "energy_above_hull_meV_per_atom": 42, "magnetic_order": "ferromagnetic"}, "notes_on_the_results": {"notes": ["Within 1.5 eV of the Fermi level the density of states, per eV and atom and averaged over about 0.1 eV, is highest (0.93) at the lower end of that range. Within 1.5 eV of the Fermi level it is lowest (0.26) at −0.05 eV.", "The remaining notes are on the crystal's structure and ground state.", "The crystal's relaxation began in space group C2/m with 12 atoms in the primitive cell, and ended within 0.03 Å of the higher symmetry of space group R-3m.", "Spin–orbit coupling takes the ground state's density of states at the Fermi level from 0.27 to 0.32 per eV per atom."]}, "run_times": {"this_property": ["Our DFT code, r²SCAN+rVV10 single point with density of states (12 atoms, 6×6×6 k-mesh, 10×10×10 k-mesh for the density of states, spin-polarised): 2.0 min on 16 vCPUs (AMD EPYC)."]}}